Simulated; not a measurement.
{"formula": "CsTa4S8", "space_group": "R-3m", "property": "plasma frequency and Fermi velocity", "method": {"name": "r²SCAN+rVV10", "program": "The DFT code and BoltzTraP2 26.3.1", "known_error": "In our tests on 28 metals, its plasma frequencies missed the measured ones by 13% in the median and were mostly too high, most of all in the magnets Fe and FeSn, at 1.7 and 2.6 times the measured."}, "notes": ["BoltzTraP2 interpolated the bands from 12546 irreducible k-points. The sums over the Fermi surface are at 300 K, without spin–orbit coupling. The plasma frequency is Drude's, unscreened. All electrons are taken to have one mean free path λ, which isn't calculated. Correlations that make electrons heavier are left out."], "values": {"plasma_frequency_eV": 3.69, "rms_fermi_velocity_1e5_m_per_s": 4.8, "resistivity_times_mean_free_path_1e-16_ohm_m2": 19.2, "lowest_plasma_frequency_eV": 0.41, "highest_plasma_frequency_eV": 4.5, "resistivity_times_mean_free_path_along_best_axis_1e-16_ohm_m2": 12.9, "resistivity_times_mean_free_path_along_worst_axis_1e-16_ohm_m2": 858}, "structure": {"cell": {"a": 6.752, "c": 26.27}, "sites": [["Cs", "3a", 0, 0, 0], ["Ta", "3b", 0, 0, 0.5], ["Ta", "9d", 0.5, 0, 0.5], ["S", "6c", 0, 0, 0.2248], ["S", "18h", 0.1658, 0.8342, 0.5578]], "relaxed_in": "r²SCAN+rVV10", "starting_structure": "a calculated one from the Alexandria database"}, "ground_state": {"method": "r²SCAN+rVV10", "program": "dft", "energy_above_hull_meV_per_atom": 92, "magnetic_order": "none"}, "notes_on_the_results": {"notes": ["The plasma frequency is 4.50 eV in the ab plane and 0.41 along c, with a root mean square of 3.69. On their own k-mesh, these sums have 0.60 states per eV and atom at the Fermi level.", "The resistivity times λ is 12.9 × 10⁻¹⁶ Ω m² in the ab plane and 858 along c, with a harmonic mean of 19.2."]}, "run_times": {"this_property": ["r²SCAN+rVV10 single point with band energies, 22 runs (13 atoms, 196 k-points): from 8 s (bands at 32 k-points) to 1.8 min (bands at 1,569 k-points) on 16 vCPUs, summing to 17 min.", "BoltzTraP2, band interpolation and Boltzmann transport, 5 runs (13 atoms, 6 bands): from 3 s (72 irreducible k-points) to 13 s (1,403 irreducible k-points) on 4 vCPUs (Intel Xeon), summing to 33 s.", "BoltzTraP2, band interpolation and Boltzmann transport, 2 runs (13 atoms, 6 bands): 72 s (3,598 irreducible k-points) and 13 min (12,546 irreducible k-points) on 32 vCPUs (Intel Xeon).", "Together these used 12 vCPU-hours."]}}